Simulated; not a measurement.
{"material": "A free film of monoclinic (P2₁/c) HfO2 with (-111) faces, 5 layers of cations thick, at its crystal's own lattice, with 4 × (HF taken up) on each face of the cell", "series": ["A free film of monoclinic (P2₁/c) HfO2 with (-111) faces, 5 layers of cations thick, at its crystal's own lattice, with both faces ended alike. What changes is the ending.", "A free film of monoclinic (P2₁/c) HfO2 with (-111) faces, 5 layers of cations thick, at its crystal's own lattice, with n × (HF taken up) on each face of the cell. What changes is the number n.", "A free film of a compound in the phase monoclinic (P2₁/c) with (-111) faces, 5 layers of cations thick, at its crystal's own lattice, with 4 × (HF taken up) on each face of the cell. What changes is the compound.", "A free film of HfO2 with faces that come from the fluorite cube's {111}, 5 layers of cations thick, at its crystal's own lattice, with 4 × (HF taken up) on each face of the cell. What changes is the phase and its face."], "method": "Plane-wave PAW DFT in VASP 6.6.1, with static nuclei and a 600 eV cutoff, on a neutral periodic film of Hf20O40F8H8 with 14 Å of vacuum and a dipole correction. It was cut from the crystal's r²SCAN+rVV10 structure (indexed on a cell of 5.087, 5.183 and 5.249 Å at 90.0°, 99.3° and 90.0°), with a face of 6.693 × 7.262 Å at 63.7°. Energies are on a 1×2 k-mesh that is shifted off Γ. Levels are on a 2×2 one with Γ, which can miss a band's edge, and so are HSE06's energies, as differences from r²SCAN+rVV10's. One-shot HSE06 is HSE06's energy and levels on r²SCAN+rVV10's orbitals, without self-consistency. There is no vibrational energy, substrate or electrode. The learned potential PET-MAD, with an electrostatic term of ours, relaxed 1795 arrangements of a face on 3 cuts of the crystal, with the inside held, and then 80 whole films. It also relaxed 8 starts made from the forms that like films take at another thickness or strain, in a smaller cell or in a like compound. With steps from PET-MAD, r²SCAN+rVV10 relaxed 7 structures, and this is the lowest that keeps the phase. The others ended +0.10, +0.24, +0.35, +0.36, +0.38 and +0.52 eV from it. No larger cell was searched, and no other phase unless this film or a like one fell into it. Every atom was free, with no symmetry. The other functionals' values are single points on that structure and on its crystal's. By our own marks, a film keeps its phase if at most a twentieth of its middle layers' bonds break, as few are new, and as vectors they lie within 0.42 Å of the crystal's on average. A bond that moves by over 1.2 Å counts as broken.", "known_errors": ["We have no measured energy for this sort of ending.", "The crystals' ionisation energies in HSE06, one-shot or self-consistent, against 9 from photoemission on oxides and GaN: 7% off on average (our mark is 10%), and 3 are too large in size; the changes between them are 71% off (mark 50%), and 24 of 27 go the right way. This missed our marks.", "A search with twice the effort, from another seed, found a lower form, by over 0.02 J/m², in 3 of 34 films with an ending or moved ions that keep their phase. The largest gain was 0.09 J/m², or 8% of their mean surface energy.", "The records give the forms so found, but a film with no such start may have missed as much.", "With hydrogen on the faces, the levels depend on which of several nearly tied arrangements is lowest. In 33 of our first 94 watered films with several forms, those within 0.1 eV of each other differed by over 0.5 eV in the vacuum's step, and by up to 1.9 eV, or 30% of an ionisation energy.", "In PBEsol, Quantum ESPRESSO's energies for each area differ from VASP's by 1.1% on average, in 82 of our bare films.", "On average over the 348 of our bare HfO2 films that had both, one-shot HSE06 differs from self-consistent HSE06 by 0.3% in the energy for each area, +0.05 eV (+0.6%) in the ionisation energy and +0.13 eV (+2.5%) in the gap.", "Another code, our DFT code, with its own PAW files, puts the polar, antipolar and tetragonal crystals' r²SCAN+rVV10 energies over the monoclinic's within 2.1 meV per cation of VASP's, and within 3.5%."], "thickness_at_the_crystal's_density_nm": 1.57, "r²SCAN+rVV10_phase": "Of the 50 bonds that its middle has as cut, it has broken 0, and it has made 0 new. As vectors they lie 0.04 Å from the crystal's. The coordination there is 6.7. So it keeps its phase.", "energies": {"about": "The film's energy over that of its crystal and the gases, for the area of its two faces, so it's their mean. The cell takes up 8 HF, as free molecules at 0 K.", "surface_energy_J_per_m2": {"r²SCAN+rVV10": -1.059, "r²SCAN": -1.119, "PBEsol": -1.004, "LDA": -1.328, "one-shot HSE06": -0.922}, "the_compound's_usual_phase": "monoclinic (P2₁/c)", "the_film's_energy_over_that_phase's_crystal_and_the_gases_meV_per_cation": {"r²SCAN+rVV10": -287.9, "r²SCAN": -304.2, "PBEsol": -273.1, "LDA": -361.1, "one-shot HSE06": -250.7}, "coverage": "9.18 × (HF taken up) per nm²", "energy_of_the_change_from_the_bare_film_eV": {"for": "each (HF taken up)", "r²SCAN+rVV10": -1.742, "r²SCAN": -1.619, "PBEsol": -1.484, "LDA": -1.852, "one-shot HSE06": -1.395, "methods_agree_on_the_sign": "yes"}}, "r²SCAN+rVV10_stress": {"about": "The film's stress beyond its crystal's, as the mean of its two faces. It's positive where a face would shrink, and x is along the cell's first axis.", "surface_stress_N_per_m": {"xx": -0.36, "yy": -0.64, "xy": -0.13}}, "levels_eV": {"the_top's_vacuum_over_the_bottom's": {"r²SCAN+rVV10": 0.0, "r²SCAN": 0.0, "PBEsol": 0.0, "LDA": 0.0}, "about_the_edges": "Against the vacuum beside each face. The film's own edges are its last filled and first empty levels, wherever in the film they lie. The crystal's edges are those of the bulk, placed by the mean potential at the middle layers' cations, so they leave out surface states and confinement.", "the_film's_own_edges": {"r²SCAN+rVV10": {"top": {"ionisation_energy": 6.73, "electron_affinity": 2.03}, "bottom": {"ionisation_energy": 6.73, "electron_affinity": 2.03}, "gap": 4.7}, "one-shot HSE06": {"top": {"ionisation_energy": 7.46, "electron_affinity": 1.56}, "bottom": {"ionisation_energy": 7.47, "electron_affinity": 1.56}, "gap": 5.91}}, "the_crystal's_edges": {"r²SCAN+rVV10": {"top": {"ionisation_energy": 6.66, "electron_affinity": 2.1}, "bottom": {"ionisation_energy": 6.66, "electron_affinity": 2.1}, "gap": 4.56}, "one-shot HSE06": {"top": {"ionisation_energy": 7.39, "electron_affinity": 1.64}, "bottom": {"ionisation_energy": 7.4, "electron_affinity": 1.64}, "gap": 5.75}}, "change_in_the_crystal's_ionisation_energy_from_the_bare_film_as_the_faces'_mean": {"r²SCAN+rVV10": -0.62, "one-shot HSE06": -0.63, "methods_agree_on_the_sign": "yes"}}, "r²SCAN+rVV10_structure": {"about": "Coordinations are Hoppe's effective ones, with their weighted bond lengths. An anion's charge is Bader's, with its hydrogens'. A face's anions are those down to 1.2 Å under its outer layer of cations.", "space_group_within_0.05_A": "P-1", "its_cut_leaves_two_like_faces": true, "the_crystal": {"coordination": 6.8, "bond_A": 2.125, "bader_charge_e": 2.65, "anions": ["4 O on 3 cations at 2.08 Å, -1.30 e", "4 O on 4 cations at 2.19 Å, -1.35 e"]}, "layers_of_cations_from_the_top": {"coordination": [7.1, 6.7, 6.7, 6.7, 7.1], "bond_A": [2.124, 2.123, 2.125, 2.123, 2.124], "bader_charge_e": [2.7, 2.65, 2.66, 2.65, 2.7]}, "spacings_between_them_A": [3.162, 3.15, 3.15, 3.162], "their_changes_from_the_crystal's_percent": [0.9, 0.5, 0.5, 0.9], "each_face's_anions_and_any_foreign_ones_inside": {"top": ["1 F on 1 cation at 2.02 Å, -0.75 e", "2 F on 2 cations at 2.19 Å, -0.77 e", "1 F on 3 cations at 2.22 Å, -0.78 e", "4 O on 3 cations at 2.09 Å, -1.29 e", "2 O on 4 cations at 2.17 Å, -1.33 e", "2 OH2 on 1 cation at 2.29 Å, +0.05 e"], "bottom": ["1 F on 1 cation at 2.02 Å, -0.75 e", "2 F on 2 cations at 2.19 Å, -0.77 e", "1 F on 3 cations at 2.22 Å, -0.78 e", "4 O on 3 cations at 2.09 Å, -1.29 e", "2 O on 4 cations at 2.17 Å, -1.33 e", "2 OH2 on 1 cation at 2.29 Å, +0.05 e"]}, "cell_A": [[6.693, 0.0, 0.0], [3.221, 6.509, 0.0], [0.0, 0.0, 31.7]], "fractional_positions": {"H": "0.1606 0.7553 0.7785; 0.6741 0.6731 0.7770; 0.2487 0.5146 0.7758; 0.6744 0.4634 0.7628; 0.0562 0.4159 0.2372; 0.4820 0.3648 0.2242; 0.0566 0.2061 0.2231; 0.5702 0.1240 0.2215", "F": "0.4658 0.2895 0.7739; 0.3600 0.9928 0.7451; 0.8152 0.2179 0.7379; 0.4198 0.5041 0.7006; 0.3111 0.3752 0.2994; 0.9156 0.6613 0.2621; 0.3708 0.8865 0.2549; 0.2649 0.5898 0.2261", "O": "0.1208 0.6493 0.7691; 0.5945 0.6133 0.7611; 0.1635 0.3518 0.7161; 0.7278 0.8673 0.7154; 0.1390 0.8779 0.6948; 0.7998 0.5348 0.6765; 0.3725 0.0548 0.6679; 0.7238 0.1768 0.6623; 0.0985 0.5985 0.6375; 0.4599 0.7118 0.6273; 0.0198 0.2342 0.6206; 0.7014 0.8813 0.6045; 0.4242 0.2602 0.5933; 0.1050 0.9075 0.5787; 0.6662 0.4296 0.5724; 0.0262 0.5485 0.5601; 0.4054 0.9572 0.5386; 0.7617 0.0806 0.5275; 0.3225 0.6047 0.5208; 0.0038 0.2518 0.5063; 0.7272 0.6274 0.4937; 0.4085 0.2745 0.4792; 0.9693 0.7986 0.4725; 0.3256 0.9220 0.4614; 0.7047 0.3308 0.4399; 0.0647 0.4497 0.4276; 0.6259 0.9718 0.4214; 0.3067 0.6191 0.4067; 0.0295 0.9980 0.3955; 0.7111 0.6451 0.3794; 0.2711 0.1675 0.3727; 0.6323 0.2809 0.3625; 0.0071 0.7025 0.3377; 0.3584 0.8245 0.3321; 0.9310 0.3445 0.3235; 0.5919 0.0014 0.3052; 0.0030 0.0120 0.2846; 0.5673 0.5275 0.2839; 0.1361 0.2660 0.2389; 0.6099 0.2300 0.2308", "Hf": "0.5171 0.1776 0.7145; 0.0343 0.6513 0.6995; 0.4880 0.7642 0.6961; 0.0173 0.1921 0.6864; 0.8203 0.5718 0.6099; 0.3475 0.0181 0.6010; 0.7752 0.1236 0.5986; 0.3043 0.5716 0.5880; 0.1219 0.9412 0.5111; 0.6499 0.3868 0.5029; 0.0811 0.4925 0.4971; 0.6091 0.9381 0.4889; 0.4267 0.3077 0.4120; 0.9557 0.7557 0.4014; 0.3834 0.8613 0.3990; 0.9106 0.3075 0.3901; 0.7136 0.6872 0.3136; 0.2429 0.1151 0.3039; 0.6966 0.2280 0.3005; 0.2137 0.7017 0.2855"}}, "run_times": ["a crystal's r²SCAN+rVV10 relaxation in VASP, with steps from PET-MAD (12 atoms): 473 s on 16 vCPUs (AMD EPYC).", "a search of the faces with the learned potential PET-MAD, 7 runs (60 to 76 atoms): 224 to 917 s each on 16 vCPUs (AMD EPYC, Intel Xeon).", "a film's r²SCAN+rVV10 relaxation in VASP, with steps from PET-MAD, 8 runs (60 to 76 atoms): 763 to 1,933 s each on 16 vCPUs (AMD EPYC, Intel Xeon).", "relaxations with the learned potential PET-MAD, 4 runs (60 to 76 atoms): 40 to 85 s each on 8 vCPUs (AMD EPYC, Intel Xeon).", "a film's single points in VASP, in r²SCAN+rVV10, r²SCAN, PBEsol and the LDA, with Bader's charges by critic2, 2 runs (60 to 76 atoms): 738 to 995 s each on 16 vCPUs (AMD EPYC, Intel Xeon).", "a film's one-shot HSE06 single point in VASP, after one in r²SCAN+rVV10 (76 atoms): 867 s on 32 vCPUs (AMD EPYC).", "a crystal's single points in VASP, in r²SCAN+rVV10, r²SCAN, PBEsol and the LDA, with Bader's charges by critic2 (12 atoms): 213 s on 8 vCPUs (AMD EPYC).", "a crystal's one-shot HSE06 single point in VASP, after one in r²SCAN+rVV10, 2 runs (12 atoms): 135 to 283 s each on 8 vCPUs (AMD EPYC).", "a crystal's single points in VASP, in r²SCAN+rVV10, r²SCAN, PBEsol and the LDA, with Bader's charges by critic2 (12 atoms): 176 s on 16 vCPUs (AMD EPYC).", "a film's one-shot HSE06 single point in VASP, after one in r²SCAN+rVV10 (60 atoms): 966 s on 16 vCPUs (AMD EPYC).", "a molecule's r²SCAN+rVV10 relaxation in VASP, and its single points in the other functionals (2 atoms): 496 s on 16 vCPUs (AMD EPYC)."]}